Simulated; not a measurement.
{"formula": "Ba4PdCu", "space_group": "P2/m", "property": "magnetic moments under pressure", "method": {"name": "r²SCAN+rVV10, from cells of slightly less and more volume with the shape and atoms relaxed, at 0 K", "program": "dft", "known_error": "In our tests of r²SCAN on three strongly magnetic metals, the net moment's fall with pressure was within 12% of the measured one in two of them, but three times too small in YFe₂, and in 29 crystals whose d ln m/d ln V was 1 or more, another meta-GGA found no magnetic order in half, and typically differed by a factor of two in the rest."}, "notes": ["Its molecules, chains or layers are only weakly bound to one another, so the modulus, and any slope per GPa, is rough."], "caution": "The crystal's structure or ground state is in some doubt; see the notes after the results.", "structure": {"cell": {"a": 7.763, "b": 4.611, "c": 8.042, "beta": 110.43}, "sites": [["Ba", "2m", 0.2362, 0, 0.7536], ["Ba", "2n", 0.239, 0.5, 0.241], ["Pd", "1a", 0, 0, 0], ["Cu", "1f", 0, 0.5, 0.5]], "relaxed_in": "r²SCAN+rVV10", "starting_structure": "a calculated one from the Alexandria database"}, "values": {"log_moment_slope_with_log_volume": -1.02, "hydrostatic_bulk_modulus_GPa": 12.0}, "ground_state": {"method": "r²SCAN+rVV10", "program": "dft", "energy_above_hull_meV_per_atom": 57, "magnetic_order": "ferromagnetic", "kind_of_order_is_decided_in_this_method": false}, "notes_on_the_results": {"notes": ["With 2% less and more volume (steps of 0.02 in ln V), and the shape and atoms relaxed, in the same magnetic order, the pressure changes by +0.25 and −0.23 GPa, which is a bulk modulus of 12.0 GPa. Each 1% of volume changes a by 0.55%, b by 0.21% and c by 0.21%, and the angles too.", "The integral of the spin density's size, which is 0.18 μB per atom, changes by +1.67% when squeezed and by −2.40% when stretched, so d ln m/d ln V is −1.02. The net moment changes by +0.024 and −0.032 μB per formula unit.", "The remaining notes are on the crystal's structure and ground state.", "The magnetic order is undecided, since no order with opposed spins was tried. DFT often gives a metal weak moments that the real one lacks, so this one's may not be real."]}, "run_times": {"this_property": ["r²SCAN+rVV10 relaxation in a fixed cell, 7 runs (6 atoms, 336 k-points, spin-polarised): from 40 s (3 steps) to 78 s (2 steps) on 16 vCPUs, summing to 6.7 min."]}}